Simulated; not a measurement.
{"formula": "C6H4BrNO2", "space_group": "P2_1/c", "property": "effective masses", "method": {"name": "r²SCAN+rVV10 without spin–orbit coupling or phonons, as the bare bands' conductivity masses, averaged over each edge's carriers at 300 K", "program": "The DFT code and BoltzTraP2 26.3.1"}, "notes": ["A carrier's mass is the harmonic mean over directions.", "The distance to the next band is the least at one k-point, among the states within 0.1 eV of the edge.", "Coordinates of k are in the reciprocal axes of the conventional cell.", "The remaining notes are on the crystal's structure and ground state.", "In a crystal of molecules, the gap in r²SCAN+rVV10 was typically 35 to 45% narrower than by G₀W₀ in our tests."], "caution": "Some of these results are doubtful; see the notes after them.", "structure": {"cell": {"a": 3.835, "b": 12.683, "c": 12.642, "beta": 95.35}, "sites": [["C", "4e", 0.0303, 0.0557, 0.3552], ["C", "4e", 0.1396, 0.1159, 0.4432], ["C", "4e", 0.1418, 0.7362, 0.6275], ["C", "4e", 0.1781, 0.6036, 0.2261], ["C", "4e", 0.2697, 0.71, 0.22], ["C", "4e", 0.4873, 0.7417, 0.8114], ["H", "4e", 0.1081, 0.5259, 0.8493], ["H", "4e", 0.2406, 0.2227, 0.0573], ["H", "4e", 0.302, 0.085, 0.511], ["H", "4e", 0.2706, 0.5593, 0.2962], ["O", "4e", 0.3753, 0.1866, 0.1211], ["O", "4e", 0.5309, 0.6471, 0.8232], ["N", "4e", 0.0531, 0.2177, 0.4516], ["Br", "4e", 0.2345, 0.5924, 0.6011]], "relaxed_in": "r²SCAN+rVV10", "starting_structure": "a measured one from the Crystallography Open Database"}, "values": {"electron_mass_mₑ": 9.0, "electron_masses_by_direction_mₑ": {"along b": 5.2, "at 14° from the normal to the bc plane": 9.2, "at 14° from c": 31}, "electron_density_of_states_mass_mₑ": 8.7, "effective_density_of_conduction_states_at_300_K_per_cm3": 6.4e+20, "conduction_bottom_at": "zone-boundary point k = (0.5, 0, 0)", "distance_to_the_next_conduction_band_eV": 0.0, "hole_mass_mₑ": 3.2, "hole_masses_by_direction_mₑ": {"along a": 1.8, "along b": 3.1, "normal to the ab plane": 12}, "hole_density_of_states_mass_mₑ": 3.0, "effective_density_of_valence_states_at_300_K_per_cm3": 1.3e+20, "valence_top_at": "Γ", "distance_to_the_next_valence_band_eV": 0.0}, "ground_state": {"method": "r²SCAN+rVV10", "program": "dft", "energy_above_hull_meV_per_atom": 286, "magnetic_order": "none"}, "notes_on_the_results": {"notes": ["A check of the slopes at some points suggests that the interpolation makes the electrons about 9% too heavy.", "The remaining notes are on the crystal's structure and ground state.", "Its volume ends 6% smaller than in the measured structure from which it began. The calculation leaves out thermal and zero-point expansion.", "Another structure of this formula, a measured one (COD 8105170) in space group P2_1/c too, made of separate C₆H₄O₂NBr molecules whose atoms are bonded differently, lies 11 meV per atom below the crystal."], "on_the_method": {"known_error": "We have no test on crystals of molecules or on bands as narrow as its electrons' and holes', whose masses depend strongly on the functional, and whose real carriers often hop as small polarons."}}, "run_times": {"this_property": ["r²SCAN+rVV10 single point with band energies, 6 runs (56 atoms, 16 k-points): from 4 s (bands at 1 k-point) to 1.8 min (bands at 320 k-points) on 16 vCPUs, summing to 5.1 min.", "BoltzTraP2, band interpolation and Boltzmann transport (56 atoms, 14 bands, 424 irreducible k-points): 7 s on 4 vCPUs (AMD EPYC).", "Together these used 83 vCPU-minutes."]}}